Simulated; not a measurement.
{"formula": "Au7In3", "space_group": "P-1", "property": "electric field gradients and quadrupole couplings", "method": {"name": "r²SCAN", "program": "dft", "known_error": "These runs use's own PAW data, which differ from the ground state's."}, "notes": ["The gradients are for atoms at rest. Vzz is the tensor's principal value of largest size. A coupling is the size of eQVzz/h, for the isotope's tabulated quadrupole moment Q (Stone, IAEA, INDC(NDS)-0833, 2021). A site's number counts its element's sites in the structure's order.", "Spin–orbit coupling is left out, which can move the gradients at and beside Au and In. In our tests it moved some heavy elements' by next to nothing, and Bi's in Bi₂Se₃ by over half."], "caution": "Some of these results are doubtful; see the notes after them.", "values": {"sites": {"Au1": {"Vzz_1e21_V_per_m2": -22.8, "asymmetry": 0.79, "Vzz_axis": "at 31° to its shortest bond (to Au)", "isotope": "197Au", "quadrupole_coupling_size_MHz": 301, "highest_NQR_line_MHz": 166}, "Au2": {"Vzz_1e21_V_per_m2": 14.1, "asymmetry": 0.2, "Vzz_axis": "at 59° to its shortest bond (to In)", "isotope": "197Au", "quadrupole_coupling_size_MHz": 186, "highest_NQR_line_MHz": 93.6}, "Au3": {"Vzz_1e21_V_per_m2": -12.4, "asymmetry": 0.36, "Vzz_axis": "towards a neighbouring Au", "isotope": "197Au", "quadrupole_coupling_size_MHz": 164, "highest_NQR_line_MHz": 83.7}, "Au4": {"Vzz_1e21_V_per_m2": -12.8, "asymmetry": 0.28, "Vzz_axis": "towards a neighbouring Au", "isotope": "197Au", "quadrupole_coupling_size_MHz": 170, "highest_NQR_line_MHz": 85.9}, "In1": {"Vzz_1e21_V_per_m2": 9.36, "asymmetry": 0.14, "isotope": "115In", "quadrupole_coupling_size_MHz": 175, "highest_NQR_line_MHz": 29.1}, "In2": {"Vzz_1e21_V_per_m2": 6.17, "asymmetry": 0.98, "isotope": "115In", "quadrupole_coupling_size_MHz": 115, "highest_NQR_line_MHz": 17.6}}}, "structure": {"cell": {"a": 4.792, "b": 5.71, "c": 7.641, "alpha": 72.07, "beta": 84.76, "gamma": 85.66}, "sites": [["Au", "1a", 0, 0, 0], ["Au", "2i", 0.2674, 0.7015, 0.6228], ["Au", "2i", 0.2971, 0.0726, 0.2733], ["Au", "2i", 0.4734, 0.6857, 0.1064], ["In", "1c", 0, 0.5, 0], ["In", "2i", 0.1913, 0.2352, 0.6026]], "relaxed_in": "r²SCAN", "starting_structure": "a calculated one from the Alexandria database"}, "ground_state": {"method": "r²SCAN", "program": "dft", "energy_above_hull_meV_per_atom": 24, "magnetic_order": "none"}, "notes_on_the_results": {"notes": ["By Löwdin's projections in the DFT code, Au1's d orbitals hold 9.70 electrons, and dxy + dx²−y² − (dxz + dyz)/2 − dz² is 0.00, with z along the axis of Vzz; Au2's d orbitals hold 9.69 electrons, and dxy + dx²−y² − (dxz + dyz)/2 − dz² is −0.03, with z along the axis of Vzz; Au4's d orbitals hold 9.73 electrons, and dxy + dx²−y² − (dxz + dyz)/2 − dz² is +0.03, with z along the axis of Vzz. These counts move charge from anions to cations, so they compare only between sites with like neighbours, and to about 0.03 electron. A positive imbalance makes Vzz more positive, but uneven p orbitals, which aren't counted, often outweigh it.", "The gradient at Au1, Au2, Au3 and Au4 is less sure than the known error says. Those of linear gold(I) were 11 to 38% too small, and those of square-planar gold(III) up to 1.9 mm/s off, most of all where the measured one is near zero.", "At In1 and In2, a coarser mesh of k-points may change the gradient by up to a quarter, or by 0.04 × 10²¹ V/m² where it is small.", "Where the asymmetry is near 1, Vzz's sign and axis say little.", "The remaining notes are on the crystal's structure and ground state.", "The crystal lies 24 meV per atom above another structure of this formula, one from the Materials Project in space group P-3c1."]}, "run_times": {"this_property": ["r²SCAN single point with electric field gradients (10 atoms, 2,160 k-points): 2.9 min on 16 vCPUs (Intel Xeon).", "r²SCAN single point with electric field gradients on a coarser k-mesh as a check (10 atoms, 1,001 k-points): 76 s on 16 vCPUs (Intel Xeon).", "r²SCAN single point (10 atoms, 504 k-points): 37 s on 16 vCPUs (Intel Xeon).", "Together these used 76 vCPU-minutes."]}}